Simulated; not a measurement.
{"formula": "LiLa2TaO6", "space_group": "P2_1/c", "property": "lattice thermal conductivity", "of": {"temperature_K": 600}, "method": {"name": "the phonons' Boltzmann equation with three-phonon, four-phonon and isotope scattering, and wave-like tunnelling between branches, on forces from r²SCAN", "program": "The DFT code, phono3py 4.13 and FourPhonon 1.3, with our own scripts for the force constants", "known_error": "In our tests near 300 K, some in PBEsol, crystals that were too anharmonic for this method or had imaginary modes came out at 0.3 to 4 times the measured value."}, "notes": ["The crystal is taken as perfectly ordered, and any mixing of its elements on one kind of site, as in a solid solution, would usually lower the conductivity, and greatly if their masses differ widely.", "Wavevectors q are in the reciprocal axes of the conventional cell.", "The values leave out spin–orbit coupling.", "The remaining notes are on the crystal's structure and ground state.", "In a wide-gap oxide of Ti, V, Nb, Ta, Mo or W, the gap in r²SCAN is typically 0 to 15% below the measured edge of absorption, by our tests."], "caution": "Some of these results are doubtful; see the notes after them.", "structure": {"cell": {"a": 5.625, "b": 5.774, "c": 9.723, "beta": 125.03}, "sites": [["Li", "2a", 0, 0, 0], ["La", "4e", 0.2378, 0.0498, 0.7481], ["Ta", "2d", 0.5, 0, 0.5], ["O", "4e", 0.1684, 0.1905, 0.454], ["O", "4e", 0.26, 0.7163, 0.4478], ["O", "4e", 0.354, 0.0313, 0.2602]], "relaxed_in": "r²SCAN", "starting_structure": "a calculated one from the Open Quantum Materials Database"}, "values": {"conductivity_W_per_m_K": null}, "ground_state": {"method": "r²SCAN", "program": "dft", "energy_above_hull_meV_per_atom": 3, "magnetic_order": "none"}, "notes_on_the_results": {"notes": ["The conductivity isn't settled, since at 600 K the calculated widths of its phonons are on average 12.0% of their frequencies, and we trust this perturbation theory only up to 8%. Without four-phonon scattering, whose calculated rates are unsure once they are so high, the mean width would be 7.9%. The fitted force constants give no imaginary phonon.", "The solution itself came to 1.43 W/(m K), as a mean over directions. That and the figures below may be far off, and count as no values. In our tests, crystals that were too anharmonic mostly came out at 0.4 to 0.9 times their measured conductivities, but CuI at 4 times. The force constants were fitted to the forces in 70 randomly displaced supercells, with Born charges found by perturbation theory with r²SCAN.", "By direction, the solution came to 1.53 W/(m K) along a, 1.25 along b and 1.49 along c.", "The heat capacity is 3.02 MJ/(m³ K). In displacements as large as classical thermal motion's, the cubic forces are 22% of the harmonic ones. The strongest bonds set that figure, which says little of a loosely held atom. Over all the modes, most of which carry little heat, the phonons' widths are on average 12.0% of their frequencies, and would be 7.9% without four-phonon scattering. Four-phonon collisions make 15% of the scattering of those that carry the heat.", "Half of the heat is carried by phonons below 49 cm⁻¹, and nine tenths below 319, in a spectrum that reaches 739 and whose widest gap runs from 655 to 733. Half is carried by free paths of over 8.1 nm, in modes that hold 0.54% of the heat capacity. Half is carried by phonons that are faster than 2.4 km/s, and half by those that live longer than 2.4 ps. These medians follow whichever modes still carry the heat, so more scattering can raise them.", "By frequency, in steps of 50 cm⁻¹ from zero, the shares of the heat are 51, 27, 8, 2, 1, 2, 2, 2, 1 and 1%, with 4% above 500. By branch, counted from the lowest at each wavevector, the first 6 carry 20, 28, 19, 3, 3 and 2%, and the other 54 together 24%.", "These are the 8 modes with the largest shares of the heat on this mesh of 315 wavevectors, each with its number of equivalent wavevectors, its frequency, speed and lifetime, and their joint share: branch 3 at q = (1/9, 0, −1/5), ×2, 39 cm⁻¹, 5.0 km/s, 6.2 ps, 3.5%; branch 2 at q = (0, 1/7, 0), ×2, 27 cm⁻¹, 3.1 km/s, 13 ps, 3.5%; branch 2 at q = (0, 0, 1/5), ×2, 28 cm⁻¹, 3.1 km/s, 13 ps, 3.2%; branch 3 at q = (1/9, 0, 0), ×2, 43 cm⁻¹, 5.0 km/s, 5.1 ps, 3.0%; branch 2 at q = (1/9, 1/7, −1/5), ×4, 33 cm⁻¹, 2.9 km/s, 6.9 ps, 2.6%; branch 2 at q = (1/9, 0, −1/5), ×2, 21 cm⁻¹, 2.8 km/s, 12 ps, 2.2%; branch 1 at q = (0, 0, 1/5), ×2, 25 cm⁻¹, 2.9 km/s, 10 ps, 2.2%; branch 2 at q = (1/9, 1/7, 0), ×4, 32 cm⁻¹, 2.6 km/s, 7.1 ps, 2.0%. The modes nearest Γ also stand for the longer waves that the mesh misses, so their shares, and those of the lowest frequencies, depend on the mesh.", "It would be 10% higher without four-phonon scattering, the same with one isotope of each element, and the same by relaxation times, which treat every collision as resisting the flow. Tunnelling between modes gives 48% of it, or 0.69 W/(m K), which is left out of the shares of the heat above. Our own correction for the longest sound waves, which phono3py's mesh samples poorly, gives 9% of the conductivity. In grains of 100 nm, whose walls scatter every phonon, it is 1.34 W/(m K), or 94% as much. That includes 0.69 W/(m K) of tunnelling, which was calculated again with the walls' scattering added to the modes' widths. Of the heat in those grains, tunnelling aside, half is carried below 53 cm⁻¹ and nine tenths below 349, and the lowest three branches carry 64%. With tunnelling, the conductivity within such a grain is 1.43 W/(m K) along a, 1.19 along b and 1.40 along c. Tunnelling isn't calculated again for the mean values without four-phonon scattering and with one isotope of each element, but is held at 0.69 W/(m K).", "By the fitted force constants, the lowest optical mode at Γ is 65 cm⁻¹, with 51% of its kinetic energy on La and 39% on Ta; and the lowest mode of the waves that double the cell, at q = (0, 1/2, 1/2), is 54 cm⁻¹, with 48% of its kinetic energy on La, 38% on Ta and 14% on O. A mode can be low because its atoms are heavy, so these shares needn't show which atom is held most loosely.", "At 600 K its phonons are strongly damped. Heat then also shifts their frequencies, which is left out, and can change the value by a third or more.", "A separate calculation of its harmonic spectrum, by frozen waves, found no imaginary mode at its own wavevectors."]}, "run_times": {"this_property": ["Drawing of randomly displaced supercells: 2 s on 4 vCPUs (AMD EPYC).", "r²SCAN single point, 74 runs: from 9 s (60 atoms, 2×2×2 k-mesh) to 27 s (100 atoms, 9 k-points) on 16 vCPUs (AMD EPYC), summing to 18 min.", "r²SCAN DFPT permittivity and Born charges with their ground state (20 atoms, 36 k-points, further k-points of its own for the field's response): 17 s on 16 vCPUs (AMD EPYC).", "phono3py and FourPhonon, phonon Boltzmann transport with three-phonon scattering and randomly sampled four-phonon processes, after a fit of force constants to given forces (20 atoms, 315 three-phonon q-points): 4.4 min on 16 vCPUs (AMD EPYC).", "Together these used 6.1 vCPU-hours."]}}